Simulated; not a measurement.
{"formula": "TaNiP", "space_group": "P2_1/m", "property": "Bader charges", "method": {"name": "r²SCAN, with Bader's analysis of the density", "program": "our DFT code", "known_error": "In our tests on over 100 crystals, our DFT code's and VASP's mean charges of an element differed by 0.01 e in the median, and by about 0.3 e at most, in perchlorates, where our DFT code's match a calculation with all the electrons."}, "notes": ["Sites are numbered by element in the order of the structure's list, and are given only where an element's atoms differ by 0.05 e or more.", "A Bader charge is not an oxidation state: in a salt it's usually smaller, and in an alloy it also counts how the atoms share the space.", "Our own script averages the atoms' charges, and gives any maximum of the density on a bond between two like atoms of a non-metal or metalloid to those atoms.", "Electrons between the atoms, as in an electride, count as an atom's unless the density has a maximum there.", "The values leave out spin–orbit coupling."], "caution": "The crystal's structure or ground state is in some doubt; see the notes after the results.", "values": {"mean_charges_e": {"Ta": 1.32, "Ni": -0.11, "P": -1.21}, "charges_of_unlike_sites_e": {"Ta1": 1.28, "Ta2": 1.29, "Ta3": 1.4, "Ni1": -0.13, "Ni2": -0.08, "Ni3": -0.12, "P1": -1.22, "P2": -1.05, "P3": -1.35}, "mean_basin_volumes_Å3": {"Ta": 13.0, "Ni": 10.5, "P": 14.8}}, "structure": {"cell": {"a": 6.152, "b": 3.557, "c": 10.533, "beta": 90.9}, "sites": [["Ta", "2e", 0.0251, 0.25, 0.1162], ["Ta", "2e", 0.1391, 0.25, 0.4205], ["Ta", "2e", 0.5321, 0.25, 0.2138], ["Ni", "2e", 0.1353, 0.25, 0.7033], ["Ni", "2e", 0.5177, 0.25, 0.586], ["Ni", "2e", 0.6497, 0.25, 0.9567], ["P", "2e", 0.2736, 0.25, 0.9167], ["P", "2e", 0.7254, 0.25, 0.4142], ["P", "2e", 0.7684, 0.25, 0.7487]], "relaxed_in": "r²SCAN", "starting_structure": "a calculated one from the Alexandria database"}, "ground_state": {"method": "r²SCAN", "program": "our DFT code", "energy_above_hull_meV_per_atom": 59, "magnetic_order": "none"}, "notes_on_the_results": {"notes": ["The remaining notes are on the crystal's structure and ground state.", "Another structure of this formula, one from the Materials Project in space group Pnma, lies 59 meV per atom below the crystal."]}, "run_times": {"this_property": ["Our DFT code, r²SCAN single point with Bader charges (18 atoms, 396 k-points): 54 s on 16 vCPUs (Intel Xeon)."]}}